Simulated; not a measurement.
{"formula": "K2Cd(SeO3)2", "space_group": "R-3m", "property": "point defect", "of": {"defect": "Cd on K's site"}, "method": {"name": "r²SCAN supercell at one k-point, searched from several starting structures in PBEsol, corrected for its size, and set against HSE06's band edges", "program": "VASP 6.6.1, with our DFT code for the band edges and the permittivity, and pydefect 0.10.1 for the correction"}, "notes": ["Charges from +1 to −3 were calculated, in a supercell of 66 atoms whose images lie 10.7 Å apart. There, at one mean-value k-point, away from Γ, VASP relaxed 22 defect structures with PBEsol, and then, with r²SCAN, the best at each charge that the defect held. A relaxation stops, often at its first step in the second functional, once it is predicted to gain under 4 meV more in the first or 8 meV in the second, and that gain is counted. One that runs out of steps may have up to 50 meV left. The size correction (after Kumagai and Oba) uses a static permittivity of 5.0 to 10.4 by axis.", "The remaining notes are on the crystal's structure and ground state.", "The gap in r²SCAN is typically 20 to 30% too narrow, by our tests."], "caution": "Some of these results are doubtful; see the notes after them.", "values": {"host_band_gap_eV": 5.47, "stable_charges": [1, 0, -1, -3], "transition_levels": [{"charges": "+1/0", "above_valence_band_eV": 3.13, "below_conduction_band_eV": 2.33}, {"charges": "0/-1", "above_valence_band_eV": 3.53, "below_conduction_band_eV": 1.94}, {"charges": "-1/-3", "above_valence_band_eV": 4.94, "below_conduction_band_eV": 0.53}], "formation_energy_with_fermi_level_at_valence_band_top_eV": {"+1": -0.85, "0": 2.29, "-1": 5.81, "-2": 10.93, "-3": 15.69}, "formation_energy_with_fermi_level_in_mid_gap_eV": 1.88, "growth_for_these_energies": {"favours_the_defect": "most", "chemical_potentials_from_elements_at_0_K_eV": {"Cd": -1.16, "K": -2.75}, "in_equilibrium_with": ["solid CdSeO₃ from the Materials Project", "solid CdO from the Materials Project", "solid CdSe from the Materials Project"]}, "opposite_growth": {"chemical_potentials_from_elements_at_0_K_eV": {"Cd": -2.02, "K": -2.87}, "in_equilibrium_with": ["solid K₂SeO₃ (structure by analogy)", "solid K₂SeO₄ from the Materials Project", "solid K₂Se₂O₅ from the Materials Project"], "adds_to_formation_energy_eV": 0.74}, "unpaired_electrons": {"+1": 0, "0": 1, "-1": 0, "-3": 0}, "capture_of_a_carrier": {"charge_before": 0, "captures": "hole", "zero_phonon_line_eV": 3.13, "relaxation_energy_eV": 1.13, "mean_phonon_energy_meV": 38, "huang_rhys_factor": null, "classical_barrier_to_nonradiative_capture_eV": 0.89, "emission_peak_if_radiative_eV": 2.0, "emission_width_at_300_K_eV": 0.62}}, "structure": {"cell": {"a": 5.699, "c": 18.914}, "sites": [["K", "6c", 0, 0, 0.196], ["Cd", "3a", 0, 0, 0], ["Se", "6c", 0, 0, 0.3762], ["O", "18h", 0.1561, 0.8439, 0.5861]], "relaxed_in": "r²SCAN", "starting_structure": "a measured one from the Crystallography Open Database"}, "ground_state": {"method": "r²SCAN", "program": "our DFT code", "energy_above_hull_meV_per_atom": 0, "magnetic_order": "none"}, "notes_on_the_results": {"notes": ["Aligned by the mean electrostatic potential, HSE06's valence-band top lies 0.63 eV below r²SCAN's, and its conduction-band bottom 0.37 eV above r²SCAN's, whose gap is 4.46 eV with the supercell's settings. Unless it is said below, a deep level stays put while those edges move, so its depth changes by that edge's shift.", "The level (−1/−3) takes more than one electron at once (negative U), and there the charge −2 lies 0.18 eV higher.", "At a charge of +1, it has 5 O at 2.26 to 3.05 Å, where K had 9 O at 2.80 to 3.05 Å and 1 Se at 3.41 Å (of which 1 Se is now 3.67 Å away and 4 O are now 3.32 to 4.00 Å away), and lies 0.9 Å off the site. At a charge of 0, with one unpaired electron and 57% of the atoms' spin on one Cd, it has 5 O at 2.50 to 2.80 Å and 1 Se at 3.42 Å, where K had 9 O at 2.80 to 3.05 Å and 1 Se at 3.41 Å (of which 4 O are now 3.10 to 3.62 Å away), and lies 0.4 Å off the site. At a charge of −1, it has 9 O at 2.97 to 3.26 Å, 3 K at 3.28 Å and 1 Se at 3.36 Å, where K had 9 O at 2.80 to 3.05 Å, 1 Se at 3.41 Å and 2 K at 3.47 Å. At a charge of −3, it has 5 O at 2.76 to 3.23 Å, 2 Se at 3.14 to 3.40 Å and 2 K at 3.32 to 3.35 Å, where K had 9 O at 2.80 to 3.05 Å, 1 Se at 3.41 Å and 2 K at 3.47 Å (of which 4 O are now 3.37 to 3.71 Å away), and lies 0.3 Å off the site, and 2 O atoms have moved 0.9 to 1.0 Å away from the defect's site.", "At a charge of 0 the defect can capture a hole from the valence-band top, which frees 3.13 eV. The atoms then move, by 13.5 amu^½ Å in mass-weighted distance, and give 1.13 eV to phonons, so the emission peaks at 2.00 eV. Of that relaxation, 0.41 eV is the correction for the cell's size, mostly for the ions' polarisation beyond it. The motion and its forces are only those within the cell. By the forces that set off that motion, the phonons' mean energy is 38 meV, and so the Huang–Rhys factor is 30. That makes the band 0.49 eV wide at half its height in the cold, and 0.62 eV at 300 K. The two states' parabolas cross 0.89 eV up, which is the classical barrier to capture without light. Any error in HSE06's gap passes into these energies. Stiff modes rule the phonons' mean energy, and far softer ones the atoms' motion, so that Huang–Rhys factor can't be trusted. The hole is taken from its band's edge, though by this method it first traps itself in this crystal, by 0.87 eV, which would lower the zero-phonon line by as much. In our tests in GaN, this method's emission peaks were 0.15 to 0.9 eV too low.", "At a charge of −3 at least one starting structure didn't settle, or rearranged the whole cell, and is left out.", "O₂ is taken as no richer than at 1000 K and 1 bar, and all else is at 0 K. With the Fermi level less than 0.85 eV above the valence-band top, or less than 0.24 eV below the conduction-band bottom, its energy is below zero, so it would form until it had pushed the Fermi level back.", "By this method, the last electron at a charge of −3 is bound hardly more deeply, if at all, than one that traps itself in the perfect crystal, which gains 1.00 eV with its self-interaction avoided. So it may belong or pass to the host, and that charge may not be stable. Only the nearest neighbours are listed, so longer bonds may be left out. HSE06 often makes so wide a gap too narrow, by a few tenths of an eV or, in the widest, by over 2 eV, so levels may lie further from one edge or both than is given, and one just inside the true gap may be missed. The edges' error also passes into the formation energies of charged states, and of those with a shallow or localised carrier."], "on_the_method": {"known_error": "This sort of defect wasn't checked systematically, but donors' levels deeper than 0.1 eV were 0.4 eV from measured ones on average, and anion vacancies' 0.6 eV; formation energies were 0.5 eV off for Schottky and Frenkel pairs, nearly all in halides, and a like calculation of neutral oxygen vacancies was 0.8 eV off."}}, "run_times": {"this_property": ["Our DFT code, r²SCAN single point (11 atoms, 4×4×4 k-mesh): 6 s on 4 vCPUs (Intel Xeon).", "Our DFT code, HSE06 single point with band energies (11 atoms, 36 k-points, bands at 3 k-points): 32 s on 16 vCPUs (Intel Xeon).", "Our DFT code, r²SCAN single point with band energies (11 atoms, 100 k-points, bands at 4 k-points): 9 s on 4 vCPUs (Intel Xeon).", "Our DFT code, r²SCAN DFPT Γ-point phonons, permittivity and Born charges with their ground state (11 atoms, 4×4×4 k-mesh, further k-points of its own for the field's response): 27 s on 16 vCPUs (Intel Xeon).", "pydefect, finite-size charge corrections, 24 runs: 2 to 3 s each on 4 vCPUs, summing to 49 s.", "Its runs, timed or not, include those on the perfect crystal, and any on an element, but not those behind its hull of competing phases."]}}